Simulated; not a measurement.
{"formula": "AgMg2AlSe4", "space_group": "I-42m", "property": "Seebeck coefficient against doping and temperature", "of": {"carriers": "holes"}, "method": {"name": "Boltzmann equation at a constant relaxation time, on HSE06's bands with spin–orbit coupling, as our own script fitted them to its levels and r²SCAN's", "program": "The DFT code and BoltzTraP2 26.3.1"}, "notes": ["BoltzTraP2 interpolated the bands from 167 k-points that symmetry leaves distinct, and misses further points near the edges by about 3 meV.", "Each mass is that of one parabolic band with as many holes and the same conductivity or Seebeck coefficient.", "The values without an axis are for grains of all orientations side by side.", "While one sign of carrier conducts, the coefficient depends on how the relaxation time changes with energy, and not on its length. The second set of values has scattering in proportion to the density of states, which in doped crystals missed measurements by more, nearly always falling short, and sometimes had the wrong sign.", "Doping only moves the Fermi level in the static crystal's bands, which is crude at 10²¹ per cm³. Phonon drag and polarons are left out, and whether the crystal can be so doped or so heated isn't calculated.", "The remaining notes are on the crystal's structure and ground state.", "r²SCAN+rVV10 puts Cu's and Ag's filled d levels too high, so such a compound's gap is typically 0.6 to 1.1 eV too narrow, and can close."], "caution": "Some of these results are doubtful; see the notes after them.", "structure": {"cell": {"a": 5.972, "c": 11.287}, "sites": [["Ag", "2a", 0, 0, 0], ["Mg", "4d", 0, 0.5, 0.25], ["Al", "2b", 0, 0, 0.5], ["Se", "8i", 0.2305, 0.2305, 0.3775]], "relaxed_in": "r²SCAN+rVV10", "starting_structure": "a calculated one from the Alexandria database"}, "values": {"net_doping_per_cm3": [1e+18, 1e+19, 1e+20, 1e+21], "seebeck_coefficient_microvolt_per_K": {"300 K": [721, 523, 328, 144], "600 K": [784, 586, 387, 189], "900 K": [813, 615, 416, 217]}, "seebeck_coefficient_with_scattering_by_density_of_states_microvolt_per_K": {"300 K": [581, 384, 203, 94], "600 K": [730, 532, 337, 165], "900 K": [797, 599, 402, 215]}, "seebeck_coefficient_by_axis_microvolt_per_K": {"a": {"300 K": [730, 532, 336, 148], "600 K": [787, 588, 390, 191], "900 K": [816, 618, 419, 220]}, "c": {"300 K": [692, 494, 302, 128], "600 K": [773, 575, 377, 183], "900 K": [802, 604, 406, 207]}}, "conductivity_over_relaxation_time_1e18_per_ohm_m_s": {"300 K": [0.014, 0.14, 1.4, 12], "600 K": [0.01, 0.1, 1.0, 9.3], "900 K": [0.0082, 0.082, 0.82, 7.7]}, "conductivity_over_relaxation_time_by_axis_1e18_per_ohm_m_s": {"a": {"300 K": [0.016, 0.16, 1.6, 14], "600 K": [0.012, 0.12, 1.2, 11], "900 K": [0.0099, 0.099, 0.98, 9.3]}, "c": {"300 K": [0.01, 0.1, 0.96, 7.4], "600 K": [0.0064, 0.064, 0.63, 5.6], "900 K": [0.0049, 0.049, 0.49, 4.5]}}, "fermi_level_below_the_valence_band_top_eV": {"300 K": [-0.14, -0.08, -0.02, 0.06], "600 K": [-0.35, -0.23, -0.11, 0.02], "900 K": [-0.58, -0.4, -0.22, -0.03]}, "conductivity_mass_in_electron_masses": {"300 K": [2.0, 2.0, 2.1, 2.4], "600 K": [2.8, 2.8, 2.8, 3.0], "900 K": [3.4, 3.4, 3.4, 3.7]}, "seebeck_mass_in_electron_masses": {"300 K": [5.8, 5.8, 5.9, 5.7], "600 K": [4.7, 4.7, 4.7, 4.4], "900 K": [4.0, 4.0, 3.9, 3.7]}, "highest_power_factor_over_relaxation_time_1e10_W_per_m_K2_s": {"300 K": 25, "600 K": 33, "900 K": 36}, "doping_at_that_power_factor_per_cm3": {"300 K": 7e+20, "600 K": 1e+21, "900 K": 1e+21}, "seebeck_coefficient_at_that_power_factor_microvolt_per_K": {"300 K": 173, "600 K": 189, "900 K": 217}, "gap_of_these_bands_eV": 2.89}, "ground_state": {"method": "r²SCAN+rVV10", "program": "dft", "energy_above_hull_meV_per_atom": 10, "magnetic_order": "none"}, "notes_on_the_results": {"notes": ["The bands are r²SCAN's, corrected by a fit to HSE06's own levels at 46 k-points. Near the edges the fit misses a point that is left out of it by about 2 meV, on average.", "The bands have a gap of 2.89 eV, against a gap of 2.41 eV in r²SCAN with spin–orbit coupling.", "Within 0.3 eV of their top, the valence bands have maxima at Γ (one valley), at a point near k = (0.57, 0, 0.01) (4 valleys, with one spin, 0.02 eV lower), at a point near k = (0.58, 0, 0) (4 valleys, with one spin, 0.04 eV lower) and at Γ (one valley, 0.12 eV lower). Here k is in the reciprocal axes of the conventional cell. Valleys with a barrier of under 15 meV between them count as one. Where the coupling parts the spins, a valley that is named for a point may lie beside it.", "The highest power factor is sought among the dopings of 10¹⁷ to 10²¹ per cm³ that give the coefficient the carriers' own sign, and leave the Fermi level within 0.5 eV of the gap. At 600 and 900 K it is still rising at one of those limits."], "on_the_method": {"known_error": "In our only tests with gaps over 1 eV in r²SCAN, on three oxides and TiCoSb, whose gaps reach 2.2 eV, it fell short of all 14 measured coefficients, typically by a third."}}, "run_times": {"this_property": ["r²SCAN single point, 2 runs (8 atoms): 6 s (75 k-points) and 15 s (200 k-points) on 4 vCPUs (Intel Xeon).", "r²SCAN single point with band energies, 2 runs (8 atoms, 75 k-points): 6 s (bands at 10 k-points) and 13 s (bands at 50 k-points) on 4 vCPUs (Intel Xeon).", "r²SCAN+SOC single point with band energies, 4 runs (8 atoms, 75 k-points): from 10 s (bands at 12 k-points) to 50 s (bands at 138 k-points) on 16 vCPUs (AMD EPYC), summing to 95 s.", "r²SCAN+SOC single point with band energies, 2 runs (8 atoms, 75 k-points): 25 s (bands at 3 k-points) and 26 s (bands at 5 k-points) on 4 vCPUs (AMD EPYC).", "Gaussian-process model of a hybrid's correction to the bands, 3 runs: 2 s each on 4 vCPUs (AMD EPYC), summing to 6 s.", "HSE06+SOC single point with band energies, 2 runs (8 atoms, 16 k-points, light settings): 3.3 min (bands at 18 k-points) and 3.7 min (bands at 23 k-points) on 16 vCPUs (AMD EPYC).", "BoltzTraP2, band interpolation and Boltzmann transport (8 atoms, 12 bands, 167 irreducible k-points): 12 s on 4 vCPUs (AMD EPYC).", "BoltzTraP2, band interpolation and search for valleys (8 atoms, 12 bands, 167 irreducible k-points): 10 s on 4 vCPUs (AMD EPYC).", "Together these used 2.4 vCPU-hours."]}}